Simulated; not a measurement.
{"material": "amorphous Sb₂₇Sn₈Se₆₅", "nominal_atomic_percent": {"Sb": 27.0, "Se": 65.0, "Sn": 8.0}, "how_its_cells_were_made": "A learned potential (a NEP) cooled 6 melts of about 100 atoms (starting temperature 1200 K) at 0.7 K/ps, under 0.3 GPa, and another, PET-MAD, annealed them. VASP, in r²SCAN+rVV10 without spin, then relaxed each glass's atoms and volume at 0 K. The melts were cooled under a load, which was chosen to bring six trial glasses near their measured densities. So fast a quench leaves more disorder than a real glass has, and the composition may really crystallise or unmix.", "cell": "Number 4 of 6. One cell's values scatter about the glass's.", "atoms_in_the_cell": {"Sb": 28, "Se": 67, "Sn": 8}, "structure": {"method": "A learned potential's quench, last relaxed in r²SCAN+rVV10 by our DFT code.", "cubic_cell_side_angstrom": 14.626, "positions_angstrom": {"Sb": [[12.76, 7.67, 12.06], [9.54, 6.04, 5.77], [14.15, 6.14, 5.94], [13.43, 11.89, 5.68], [13.89, 2.05, 14.09], [9.09, 1.48, 7.68], [8.59, 9.47, 9.9], [8.67, 2.76, 3.17], [13.76, 3.96, 2.58], [2.49, 13.95, 5.82], [3.49, 12.18, 13.72], [5.02, 9.65, 11.52], [8.53, 11.8, 2.07], [7.04, 8.87, 4.19], [2.79, 8.76, 5.43], [5.79, 3.9, 13.94], [13.36, 9.3, 8.35], [8.13, 12.92, 10.83], [14.35, 4.28, 11.1], [1.89, 7.97, 12.22], [11.7, 4.01, 8.22], [5.76, 6.68, 9.05], [2.36, 12.62, 9.97], [1.68, 0.1, 1.86], [0.75, 7.07, 1.66], [10.49, 13.97, 13.4], [4.96, 3.8, 5.41], [6.52, 13.21, 5.65]], "Se": [[7.39, 2.17, 0.43], [7.88, 5.09, 4.03], [11.75, 9.22, 3.57], [7.51, 3.94, 11.98], [0.08, 6.97, 10.42], [14.37, 12.65, 9.34], [10.92, 9.95, 14.01], [11.47, 1.44, 8.69], [6.59, 5.96, 0.77], [12.29, 5.32, 4.25], [12.16, 7.15, 7.45], [9.02, 6.95, 9.83], [0.11, 8.54, 5.15], [11.68, 4.7, 10.7], [5.34, 10.36, 5.44], [7.53, 0.77, 10.12], [10.66, 7.61, 2.26], [3.21, 6.6, 8.35], [4.45, 13.93, 3.87], [13.94, 14.44, 0.8], [1.99, 11.45, 5.04], [8.84, 10.72, 4.4], [9.18, 13.41, 7.08], [11.96, 9.64, 10.56], [0.21, 3.59, 8.67], [10.76, 3.11, 1.66], [4.58, 3.04, 2.9], [7.85, 7.91, 6.49], [1.26, 5.19, 3.5], [11.65, 10.99, 7.32], [10.72, 1.76, 12.41], [2.56, 9.64, 10.34], [0.56, 0.08, 4.27], [9.8, 5.96, 13.94], [2.84, 6.24, 0.31], [3.21, 8.91, 2.86], [5.31, 6.65, 11.65], [3.62, 9.61, 14.06], [6.35, 1.22, 6.07], [4.53, 14.46, 0.04], [12.2, 11.37, 0.74], [4.77, 0.88, 12.64], [13.48, 9.96, 2.17], [13.57, 5.52, 0.52], [14.34, 1.3, 11.59], [14.38, 13.83, 7.3], [14.55, 9.01, 13.51], [5.42, 3.39, 8.87], [8.05, 14.24, 3.1], [7.95, 13.42, 13.35], [2.73, 4.17, 11.31], [4.42, 6.39, 4.62], [6.11, 11.07, 1.5], [1.45, 13.03, 12.41], [9.31, 9.0, 0.87], [2.81, 0.68, 9.45], [2.02, 12.09, 1.42], [11.94, 13.01, 3.84], [1.78, 2.55, 14.49], [10.75, 13.09, 11.0], [5.17, 12.85, 7.89], [6.01, 9.37, 8.92], [5.09, 12.35, 11.53], [10.43, 2.11, 5.18], [2.6, 3.04, 6.18], [9.05, 4.42, 7.81], [8.01, 9.36, 12.44]], "Sn": [[9.44, 3.37, 13.97], [5.39, 0.76, 8.54], [4.04, 11.39, 3.22], [9.99, 14.23, 4.8], [4.45, 5.53, 2.19], [7.96, 6.62, 12.18], [2.87, 4.03, 8.62], [2.31, 1.71, 12.0]]}}, "density": {"method": "The volume that VASP's r²SCAN+rVV10 gave after the learned potential's quench.", "known_error": "It was about 4% under the measured density in 32 chalcogenide glasses and films.", "g_per_cm3": 5.12}, "thermal_conductivity": {"method": "Calculated by the harmonic theory of Allen and Feldman, in r²SCAN+rVV10 without spin, by our plane-wave PAW DFT code. That relaxed the cell's atoms again at its volume, to 0.003 eV/Å, and found its force constants by perturbation theory, at 300 eV and Γ. They were interpolated to 4×4×4 wavevectors, with the long-ranged forces of the Born charges. A mode's diffusivity sums its couplings to the others by the heat flux, and we gave that sum's delta function a Gaussian's standard deviation of 0.34 meV, which is four spacings of the lower half of the modes. The modes have Bose–Einstein statistics, and the structure is frozen at every temperature. Anharmonicity, the long free paths of sound waves, any electrons' heat and a film's interfaces are left out.", "known_error": "It usually reads low, and it failed its check on changes. For about 35 chalcogenide glasses and films at room temperature, it gave a median of about 0.75 of the measured value, and 0.6 to 1.15 for eight in ten. Most bulk selenides read about 0.7, as did Ge₂Sb₂Te₅, the best-measured film, while one laboratory's films and two Te-rich glasses mostly read high. It followed the changes among bulk Ge–Ga–Se glasses, but among like tellurides it did worse than assuming none. Other temperatures are unchecked, and many such glasses soften or crystallise below 600 K.", "at_300_k_w_per_m_k": 0.166, "along_x_y_and_z_at_300_k_w_per_m_k": [0.161, 0.176, 0.16], "by_temperature_w_per_m_k": {"100 K": 0.146, "150 K": 0.157, "200 K": 0.162, "250 K": 0.164, "300 K": 0.166, "400 K": 0.167, "500 K": 0.168, "600 K": 0.168}}, "run_times": ["r²SCAN+rVV10 relaxation, perturbation theory with a field and Allen–Feldman sums in our DFT code (103 atoms): 1,081 s on 16 vCPUs (AMD EPYC)."]}